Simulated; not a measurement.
{"step": "Ta(NH3)Cp(CO)* → Ta(NH3)(Cp)* + CO*", "abbreviations": {"Cp": "cyclopentadienyl, C5H5"}, "face": "ε-TaN(10-11)", "about": "Part of a network of reactions for the thermal atomic layer deposition of TaN on itself. The slab was cut from the crystal at rev-vdW-DF2's lattice (a = 5.210, c = 2.913 Å), and is 9.2 Å thick, with its lowest 58% of atoms held and N outermost. In rev-vdW-DF2 it had the lowest surface energy of 12 endings with the film's own formula, of 4 low-index faces that aren't polar, each in its smallest cell. In rev-vdW-DF2's tests of this slab with Cl, CO and an adatom, a finer k-mesh than the energies' moved an energy of adsorption by up to 0.02 eV (0.7%), a wider cell (where the site was the same) by 0.006 eV (0.3%), and more held layers by 0.03 eV (1.1%), where the percentages are of those energies' mean size. Vibrations are taken on a rigid slab, so by the reduced mass the stretch of a bond to one of its N, other than H's, can be a quarter or more too low. The film is taken to be this form of the crystal, though it may grow in another, or be amorphous.", "method": "Plane-wave PAW DFT in our DFT code. rev-vdW-DF2 made the structures and vibrations, from starts that learned potentials proposed, and r²SCAN+rVV10, optB88-vdW and RPBE are single points on those structures. optB88-vdW is close kin to rev-vdW-DF2, so their agreement shows little, and RPBE has no dispersion, so it binds large fragments too weakly. A star marks what is adsorbed. Each fragment is alone in its cell on a clean face, where a film that grows is crowded and rough. Energies are electronic, with no zero-point energy unless they say so. The slab is Ta48N48, with its lowest 56 atoms held, in a cell of 1.12 nm² by 27.5 Å, with a dipole correction. Its k-mesh is 2×2 shifted for structures and 3×3 shifted for energies, which are extrapolated from a Gaussian smearing of 0.2 eV. Each energy had a search for lower electronic states. rev-vdW-DF2's also tested for a magnet, and the other methods have spin only where it found one. Wavenumbers are with the slab held still, so by the reduced mass the stretch of a bond to one of its atoms is too low, by up to about half where that atom is much the lighter. Reactants and products are each at their lowest found, and apart, from runs that aren't among those timed here. Atoms count as bonded within 1.22 times the sum of their covalent radii plus 0.1 Å, and hollows of different stacking aren't told apart.", "search": "The learned potential PET-MAD began 18 scans and 40 guesses with the bonds half made, and refined the lowest, which it also tried at 24 other places. Another learned potential climbed from 32 copies of the lowest tops. A second search began from a low pose of Ta(NH3)Cp(CO)* that DFT had relaxed. DFT tried 4 of the lowest paths, and a lower one may exist. Moves between sites and conformers are taken to be faster than the step. One calculator jumped between all these structures, which is the likely cause of any warning on its trajectory's energy.", "known_errors": ["Against 15 barriers of small molecules on Ru, Rh, Ir and NiAl, derived from measurements (three are those of functionals that match molecular beams, one of them RPBE), the mean absolute error was 0.41 eV (46% of the mean size) in rev-vdW-DF2, 0.50 (55%) in r²SCAN+rVV10, 0.35 (39%) in optB88-vdW and 0.16 (18%) in RPBE. On average rev-vdW-DF2 put the 7 from the gas 0.56 eV (77%) too low, the 5 splittings on the surface 0.29 eV (31%) too low and the 3 recombinations 0.28 eV (22%) too high. In rev-vdW-DF2, 29 differences between them of over 0.2 eV (0.87 on average) were 58% off, and 86% had the right sign. So rev-vdW-DF2 missed our pass mark (0.2 eV and 25%, with differences under 50% off and 85% right in sign). RPBE met it. Trends between faces are barely tested. No measured case had a halogen, a precursor or a large ligand, or was on Mo or a silicide.", "In all 26 whole reactions that were checked against tabulated enthalpies (of metal halides, carbonyls and RuO₄), all four methods put the way from the gaseous precursor to the film too far uphill, by a mean 1.6 to 1.9 eV a molecule (47% to 57% of the mean size). Their spread doesn't show this error, and how it's shared among the steps is unknown.", "A random 162 steps were searched again on PET-MAD alone, about three times as hard and from another seed. In rev-vdW-DF2 its top was over 0.1 eV lower (about 14% of a typical barrier) in 24, and that much higher in 11. Only 10 of the lower ones were converged saddles that lead to the products, and those were at most 0.5 eV lower.", "As a test of the program alone, VASP made r²SCAN+rVV10 single points on the same structures for 1099 steps of smaller fragments without spin. Its barriers differed from our DFT code's by a mean 0.004 eV (0.6% of their mean size), and by at most 0.03."], "outcome": "The top is a saddle that was converged on DFT's forces, with a negative curvature along its mode. DFT relaxations from its two sides gave the structures before and after it. Those could stop at 0.05 eV/Å, so either may be a shelf and no true minimum.", "top_above_the_reactants_eV": {"rev-vdW-DF2": 0.79, "r²SCAN+rVV10": 0.87, "optB88-vdW": 0.72, "RPBE": 0.61, "range": "0.26 eV, 35% of their mean size (0.15 eV without RPBE)"}, "reaction_energy_eV": {"rev-vdW-DF2": 0.73, "r²SCAN+rVV10": 0.74, "optB88-vdW": 0.72, "RPBE": 0.78, "range": "0.06 eV, 8% of their mean size (0.02 eV without RPBE)", "signs": "agree"}, "rates": {"about": "By transition-state theory, at kT/h over the highest in free energy of the top and the two sides, with no tunnelling, diffusion or count of equivalent paths. Where two fragments meet, a constant is per site, and is to be multiplied by both coverages. The adsorbate's atoms vibrate harmonically on a rigid slab, with imaginary modes and those under 50 cm⁻¹ raised to that, which understates the entropy of what is loosely bound.", "°C": [200, 300, 400], "forward": {"rev-vdW-DF2_zero_point_change_to_the_top_eV": 0.0, "rev-vdW-DF2_prefactor_over_the_top_at_300_°C_per_s": "3.5e+12", "log10_rate_constant_per_s": {"rev-vdW-DF2": [4.1, 5.6, 6.6], "r²SCAN+rVV10": [3.2, 4.9, 6.0], "optB88-vdW": [4.8, 6.2, 7.1], "RPBE": [4.3, 5.8, 6.8], "range": [1.6, 1.3, 1.1], "range_without_RPBE": [1.6, 1.3, 1.1]}}, "backward": {"rev-vdW-DF2_zero_point_change_to_the_top_eV": 0.0, "rev-vdW-DF2_prefactor_over_the_top_at_300_°C_per_s": "1.2e+13", "log10_rate_constant_per_s": {"rev-vdW-DF2": [12.3, 12.5, 12.6], "r²SCAN+rVV10": [11.7, 11.9, 12.1], "optB88-vdW": [13.0, 13.0, 13.1], "RPBE": [13.0, 13.1, 13.1], "range": [1.3, 1.2, 1.0], "range_without_RPBE": [1.3, 1.1, 1.0]}}}, "in_rev-vdW-DF2": {"apart": {"Ta(NH3)Cp(CO)*": "Ta to 2 N and 4 Ta; C to 1 Ta (×2); C to 3 Ta; H to 1 Ta; C to 2 Ta (×2); O to 1 Ta", "Ta(NH3)(Cp)*": "Ta to 2 N and 4 Ta; C to 3 Ta; C to 2 Ta; C to 1 Ta (×2)", "CO*": "C to 3 Ta; O to 2 Ta"}, "along_the_path": {"before": {"eV_against_the_top_on_the_structures_mesh": -0.19, "parting_Ta1–C12_Å": 2.64, "bonded": "Ta to 2 N and 4 Ta; C to 1 Ta (×2); C to 3 Ta; C to 2 Ta (×2)"}, "top": {"eV_against_the_top_on_the_structures_mesh": 0.0, "parting_Ta1–C12_Å": 3.25, "bonded": "Ta to 2 N and 3 Ta; C to 1 Ta (×3); C to 3 Ta; C to 2 Ta"}, "after": {"eV_against_the_top_on_the_structures_mesh": -0.03, "parting_Ta1–C12_Å": 3.67, "bonded": "Ta to 2 N and 4 Ta; C to 1 Ta (×3); C to 3 Ta; C to 2 Ta"}}, "at_the_top": {"bonds_to_the_slab_Å": {"Ta1–N(s)": [1.99, 2.17], "Ta1–Ta(s)": [2.87, 2.88, 2.97], "C2–Ta(s)": [2.36], "C4–Ta(s)": [2.41, 2.64, 2.71], "C6–Ta(s)": [2.37, 2.41], "C8–Ta(s)": [2.32], "C12–Ta(s)": [2.1]}, "own_bonds_Å": {"Ta1–C2": 2.33, "C2–C4": 1.51, "C4–C6": 1.52, "Ta1–C8": 2.4, "C6–C8": 1.54, "Ta1–C10": 2.1, "C2–C10": 1.52, "C8–C10": 1.51, "C12–O13": 1.21, "Ta1–N14": 2.33}, "bader_charge_e": -0.84, "bader_charges_e": {"Ta1": 1.77, "C2": -0.38, "C4": -0.39, "C6": -0.42, "C8": -0.4, "C10": -0.34, "C12": 0.3, "O13": -1.17, "N14": -1.11}, "work_function_eV": {"clean": 4.28, "with_it": 3.58}, "d_band_centre_of_the_bonded_atoms_when_clean_eV": 0.91, "largest_move_of_a_slab_atom_Å": 0.19, "wavenumbers_cm-1": "72i 91 104 138 154 158 170 210 215 247 297 339 343 351 393 406 433 450 551 602 614 655 678 707 739 824 845 864 891 912 951 965 984 1042 1106 1148 1165 1205 1235 1255 1570 1589 1635 2676 2994 2997 3012 3020 3209 3369 3431", "structure_Å": "Ta1 0.00 0.00 1.07; C2 0.80 -2.13 1.59; H3 0.11 -2.90 1.97; C4 2.06 -2.60 0.90; H5 2.45 -3.54 1.38; C6 3.03 -1.43 0.97; H7 4.03 -1.64 1.39; C8 2.28 -0.34 1.75; H9 2.90 0.37 2.30; C10 1.15 -0.99 2.53; H11 1.24 -1.14 3.61; C12 -2.86 1.54 1.12; O13 -2.67 0.86 2.10; N14 0.01 1.97 2.32; H15 0.96 2.29 2.55; H16 -0.47 2.76 1.86; H17 -0.49 1.79 3.20; Ta(s) -1.73 0.46 -1.30; Ta(s) 0.32 -2.22 -0.72; N(s) 0.32 1.05 -0.81; Ta(s) 2.41 0.35 -0.46; N(s) -1.36 -1.10 0.12; Ta(s) 3.72 -2.20 -1.20; Ta(s) 2.45 -4.77 -0.54; Ta(s) -2.92 2.92 -0.47"}}, "notes": ["In RPBE the top lies below the reactants or the products, so the barrier is only the rise to the higher of those."], "run_times": ["a search for a fragment's poses with the learned potential PET-MAD (113 atoms): 1,012 s on 16 vCPUs (AMD EPYC).", "a search for a step's saddles with the learned potential PET-MAD, 2 runs (113 atoms): 1,277 to 2,018 s each on 16 vCPUs (AMD EPYC, Intel Xeon).", "rev-vdW-DF2 search for a saddle and its ends in our DFT code, with the learned potential PET-MAD choosing the steps, 2 runs (113 atoms): 1,374 to 3,475 s each on 16 vCPUs (AMD EPYC, Intel Xeon).", "rev-vdW-DF2 relaxation of a slab in our DFT code (96 atoms): 72 s on 16 vCPUs (AMD EPYC).", "rev-vdW-DF2 single point on a slab in our DFT code, with a search for lower electronic states, 3 runs (96 to 113 atoms): 88 to 1,208 s each on 16 vCPUs (AMD EPYC, Intel Xeon).", "r²SCAN+rVV10 single point on a slab in our DFT code, with a search for lower electronic states, 2 runs (96 to 113 atoms): 280 to 306 s each on 16 vCPUs (AMD EPYC).", "optB88-vdW single point on a slab in our DFT code, with a search for lower electronic states, 2 runs (96 to 113 atoms): 127 to 139 s each on 16 vCPUs (AMD EPYC, Intel Xeon).", "RPBE single point on a slab in our DFT code, with a search for lower electronic states, 2 runs (96 to 113 atoms): 100 to 103 s each on 16 vCPUs (AMD EPYC, Intel Xeon).", "searches for saddles and their ends with a learned potential, and not DFT (113 atoms): 49 s on one shared H100.", "rev-vdW-DF2 force constants of an adsorbate by finite differences in our DFT code, 3 runs (113 atoms): 784 to 1,366 s each on 16 vCPUs (AMD EPYC)."]}